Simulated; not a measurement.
{"formula": "La6Sb3TeSe2", "space_group": "C2/m", "property": "Mössbauer parameters", "of": {"nucleus": "121Sb"}, "method": {"name": "r²SCAN+rVV10", "program": "dft", "known_error": "In our tests its isomer shifts missed 16 measured ones by 0.5 mm/s on average, and its quadrupole couplings missed 83 measured ones of various elements, three of them Sb's, by 10% in the median."}, "notes": ["The parameters are for atoms at rest. Velocities are for the γ ray of 37.13 keV. The coupling is eQVzz, for the ground level's tabulated quadrupole moment Q of −543 mb (Stone, IAEA, INDC(NDS)-0833, 2021). A site's number counts its element's sites in the structure's order.", "The isomer shift is against InSb, from the density at the nucleus by a straight line that is fitted to the measured shifts of 16 sites. In our tests that line put InSb itself at +0.47 mm/s, and not at zero. How well it ranks similar crystals hasn't been tested.", "Spin–orbit coupling is left out, which can move the gradients at and beside Sb and Te. In our tests it moved some heavy elements' by next to nothing, and Bi's in Bi₂Se₃ by over half.", "Where the asymmetry is near 1, the signs and Vzz's axis say little."], "caution": "Some of these results are doubtful; see the notes after them.", "values": {"sites": {"Sb1": {"isomer_shift_mm_per_s": 1.16, "quadrupole_coupling_mm_per_s": -1.21, "Vzz_1e21_V_per_m2": 2.76, "asymmetry": 0.55, "Vzz_axis": "at 76° to its shortest bond (to La)"}, "Sb2": {"isomer_shift_mm_per_s": 1.2, "quadrupole_coupling_mm_per_s": -0.82, "Vzz_1e21_V_per_m2": 1.86, "asymmetry": 0.93, "Vzz_axis": "at 70° to its shortest bond (to La)"}}, "mean_isomer_shift_mm_per_s": 1.19}, "structure": {"cell": {"a": 19.587, "b": 4.526, "c": 8.985, "beta": 102.69}, "sites": [["La", "4i", 0.169, 0, 0.0784], ["La", "4i", 0.1698, 0, 0.5918], ["La", "4i", 0.496, 0, 0.2429], ["Sb", "2a", 0, 0, 0], ["Sb", "4i", 0.3357, 0, 0.6675], ["Te", "2c", 0, 0, 0.5], ["Se", "4i", 0.332, 0, 0.1654]], "relaxed_in": "r²SCAN+rVV10", "starting_structure": "a calculated one from the Alexandria database"}, "ground_state": {"method": "r²SCAN+rVV10", "program": "dft", "energy_above_hull_meV_per_atom": 17, "magnetic_order": "none"}, "notes_on_the_results": {"notes": ["At Sb1, a coarser mesh of k-points changes the quadrupole coupling by 0.07 mm/s.", "At Sb2, a coarser mesh of k-points changes the quadrupole coupling by 0.06 mm/s.", "By Löwdin's projections, Sb1's valence shell holds 1.51 s and 3.86 p electrons, of which the p orbital along the axis of Vzz holds 1.29 electrons, and the two across it 1.29 each on average; Sb2's valence shell holds 1.52 s and 3.88 p electrons, of which the p orbital along the axis of Vzz holds 1.30 electrons, and the two across it 1.29 each on average. These counts move charge from anions to cations, so they compare only between sites with like neighbours, and to about 0.03 electron. In our tests an imbalance of under 0.2 electron followed the gradient poorly. In a few test crystals an s electron was worth about −19 mm/s of shift, and a p electron +1."]}, "run_times": {"this_property": ["r²SCAN+rVV10 single point with electric field gradients, 2 runs (12 atoms): 21 s (270 k-points) and 44 s (588 k-points) on 16 vCPUs (AMD EPYC).", "r²SCAN+rVV10 single point (12 atoms, 270 k-points): 32 s on 16 vCPUs (AMD EPYC).", "Together these used 26 vCPU-minutes."]}}